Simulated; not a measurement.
{"formula": "La3Co4Ni2", "space_group": "C2/m", "property": "orbital make-up of the electronic states", "method": {"name": "r²SCAN, with Löwdin's projections of the states", "program": "our DFT code", "known_error": "In our tests on 61 crystals, our DFT code and VASP agreed within 0.05 eV on a centre and 1 point on a share nine times in ten, but another choice of orbitals often changes a share by 10 to 60% of itself, and typically moves a centre by 0.1 eV, or by 0.3 for an early metal's d and 0.7 for a metal's p."}, "notes": ["Our DFT code projects the states on free atoms' orbitals, made orthogonal by Löwdin's method, and our own script averages over energy, so counts and shares are approximate.", "A shell's centre is the mean energy of the middle 80% of its filled states, over all its element's atoms, and its marks are the means around their 10% and 90% points. Its count includes its share of the bonds, so a formally empty shell has one too.", "Energies are from the Fermi level, and states are counted down to −12 eV, or −17 for La 5d. A shell may have gaps between its marks, so its centre is a mean and needn't be a level. Weight in a distant band can pull a mark far out, and the centre too.", "Densities of states are of both spins, and are converged to about 5%, except beside narrow peaks and in dips. Those at the Fermi level are averaged over about 0.1 eV, so beside a steep edge they take in its tail.", "The rest of the states lies in shells that aren't named, such as most elements' outer s, or in no orbital, as between the atoms. Most metals' empty p shells aren't projected on, so their neighbours' counts and shares take in part of that weight.", "The d shell of La is wide enough to take in part of the neighbours' states, so its weight in the filled states and at the Fermi level can be too high.", "The f shell of La is empty in the free atom, so its count is mixed in from other states, and its weight in the filled states and at the Fermi level depends much on the projection.", "The remaining notes are on the crystal's structure and ground state.", "r²SCAN puts the magnetic metals Cr, Fe and Co too low in energy beside many of their compounds, so one that has been made can seem unstable, most of all where that element is among its competing phases.", "r²SCAN can give a metal moments that are too large, or that the real one lacks, and can choose the wrong order."], "values": {"filled_shells": {"La 5d": {"electrons_per_atom": 2.3, "centre_eV": -2.28, "lower_mark_eV": -4.3, "upper_mark_eV": -0.6}, "La 4f": {"electrons_per_atom": 0.2, "centre_eV": -1.68, "lower_mark_eV": -3.3, "upper_mark_eV": -0.4}, "Co 3d": {"electrons_per_atom": 7.8, "centre_eV": -2.29, "lower_mark_eV": -3.8, "upper_mark_eV": -0.8}, "Ni 3d": {"electrons_per_atom": 8.8, "centre_eV": -2.16, "lower_mark_eV": -3.3, "upper_mark_eV": -1.1}}, "states_at_the_fermi_level_per_eV_per_atom": 0.56, "mean_states_per_eV_per_atom_in_ranges_from_the_fermi_level": {"−1.5 to 0 eV": 1.13, "−0.3 to 0 eV": 0.69, "0 to 0.3 eV": 0.61, "0 to 1.5 eV": 1.05}, "shares_at_the_fermi_level_percent": {"Co 3d": 40, "La 5d": 27, "Ni 3d": 16, "La 4f": 2, "the rest": 14}, "states_at_the_fermi_level_per_eV_per_atom_of_its_element": {"La 5d": 0.46, "La 4f": 0.041, "Co 3d": 0.51, "Ni 3d": 0.4}}, "structure": {"cell": {"a": 11.021, "b": 3.957, "c": 8.197, "beta": 98.66}, "sites": [["La", "2a", 0, 0, 0], ["La", "4i", 0.3366, 0, 0.3381], ["Co", "4i", 0.0524, 0, 0.3934], ["Co", "4i", 0.2761, 0, 0.9451], ["Ni", "4i", 0.3861, 0, 0.7294]], "relaxed_in": "r²SCAN", "starting_structure": "a calculated one from the Alexandria database"}, "ground_state": {"method": "r²SCAN", "program": "our DFT code", "energy_above_hull_meV_per_atom": 95, "magnetic_order": "antiferromagnetic"}, "notes_on_the_results": {"notes": ["Within 1.5 eV of the Fermi level the density of states, per eV and atom and averaged over about 0.1 eV, is highest (1.95) at the lower end of that range. Within 1.5 eV of the Fermi level it is lowest (0.52) at +0.10 eV."]}, "run_times": {"this_property": ["Our DFT code, r²SCAN single point with density of states (18 atoms, 10×10×10 k-mesh, 18×18×18 k-mesh for the density of states, spin-polarised): 18 min on 16 vCPUs (AMD EPYC)."]}}